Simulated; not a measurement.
{"formula": "CeZn11", "space_group": "I4_1/amd", "property": "electric field gradients and quadrupole couplings", "method": {"name": "r²SCAN", "program": "dft", "known_error": "In our tests on 74 crystals, none a known magnet or with a U, 83 quadrupole couplings lay typically 10% from the measured ones, but small ones can be far off, and in four salts with nearly degenerate d orbitals Fe's Mössbauer splittings were mostly 1.6 to 3 times too large."}, "notes": ["The gradients are for atoms at rest. Vzz is the tensor's principal value of largest size. A coupling is the size of eQVzz/h, for the isotope's tabulated quadrupole moment Q (Stone, IAEA, INDC(NDS)-0833, 2021). A site's number counts its element's sites in the structure's order.", "Spin–orbit coupling is left out, which can move the gradients at and beside Ce. In our tests it moved some heavy elements' by next to nothing, and Bi's in Bi₂Se₃ by over half.", "The gradients are those of the magnetic state, whose order, uneven filling of the orbitals or slight distortion can give a site a gradient or an asymmetry that the structure's symmetry forbids. Where it makes a site's atoms differ, the largest is given. An NQR line leaves out the hyperfine field of that order, which would split it.", "The remaining notes are on the crystal's structure and ground state.", "r²SCAN leaves the 4f electron of trivalent Ce at the Fermi level, which can make an insulator a metal. A partly filled 4f shell has several states in r²SCAN, and a calculation can end in one that is up to 0.1 eV per atom above the lowest.", "r²SCAN can give a metal moments that are too large, or that the real one lacks, and can choose the wrong order."], "caution": "Some of these results are doubtful; see the notes after them.", "values": {"sites": {"Ce": {"Vzz_1e21_V_per_m2": null}, "Zn1": {"Vzz_1e21_V_per_m2": -1.63, "asymmetry": 0.02, "Vzz_axis": "along c", "isotope": "67Zn", "quadrupole_coupling_size_MHz": 4.81, "highest_NQR_line_MHz": 1.44}, "Zn2": {"Vzz_1e21_V_per_m2": 3.16, "asymmetry": 0.5, "Vzz_axis": "towards a neighbouring Zn", "isotope": "67Zn", "quadrupole_coupling_size_MHz": 9.31, "highest_NQR_line_MHz": 2.67}, "Zn3": {"Vzz_1e21_V_per_m2": -1.93, "asymmetry": 0.93, "Vzz_axis": "at 31° to its shortest bond (to Zn)", "isotope": "67Zn", "quadrupole_coupling_size_MHz": 5.68, "highest_NQR_line_MHz": 1.52}}}, "structure": {"origin_choice": 2, "cell": {"a": 10.504, "c": 6.777}, "sites": [["Ce", "4a", 0, 0.75, 0.125], ["Zn", "4b", 0, 0.25, 0.375], ["Zn", "8d", 0, 0, 0.5], ["Zn", "32i", 0.1223, 0.0445, 0.1786]], "relaxed_in": "r²SCAN", "starting_structure": "a measured one from the Crystallography Open Database"}, "ground_state": {"method": "r²SCAN", "program": "dft", "energy_above_hull_meV_per_atom": 0, "magnetic_order": "antiferromagnetic"}, "notes_on_the_results": {"notes": ["In 10²¹ V/m², Vzz comes out as −0.66 (asymmetry 0.13) at Ce. That isn't given as a value, since the f shell may be partly filled, and this calculation can't be relied on for which of its orbitals are filled.", "At Zn2, a coarser mesh of k-points changes the gradient by 6%.", "At Zn3, a coarser mesh of k-points changes the gradient by 7%.", "Where the asymmetry is near 1, Vzz's sign and axis say little.", "The remaining notes are on the crystal's structure and ground state.", "Learned potentials relaxed some other structures of this formula and put them higher, and DFT didn't calculate them, so one may still be lower."]}, "run_times": {"this_property": ["r²SCAN single point with electric field gradients, 3 runs (48 atoms, spin-polarised): from 9.2 min (64 k-points) to 32 min (144 k-points) on 32 vCPUs, summing to 52 min.", "r²SCAN single point with electric field gradients, with its SCF unconverged (48 atoms, 64 k-points, spin-polarised): 10 min on 16 vCPUs (AMD EPYC).", "Together these used 30 vCPU-hours."]}}